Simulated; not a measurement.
{"formula": "SrV3O7", "space_group": "Pmmn", "property": "pair of antisites", "of": {"defect": "Sr and V on each other's sites", "ends_as": "another defect, in which an exchanged atom lies far from the site that it was given", "charge": 0}, "method": {"name": "r²SCAN+U (U = 1 eV on V) supercell, relaxed in a fixed cell", "program": "dft", "known_error": "It wasn't checked against measurement; in seven tests a larger cell changed it by up to 0.34 eV, and may change it by more where the two atoms aren't neighbours or leave their sites."}, "notes": ["Two nearby atoms of unlike elements, from among Sr and V, were exchanged in an antiferromagnetic supercell of 88 atoms that repeats every 10.8 Å, and all atoms were relaxed in the fixed cell.", "Only the neutral defect was calculated, though in a crystal with a gap a charged one may cost less.", "An element's sites are numbered in the order in which the structure lists them.", "The remaining notes are on the crystal's structure and ground state.", "r²SCAN+U can choose the wrong magnetic order, or give one to a crystal that really has none.", "A U can give moments to a compound with one d electron that really has none, as it does the metal SrVO₃, and VO₂, whose ions really pair."], "caution": "Some of these results are doubtful; see the notes after them.", "values": {"energy_to_exchange_two_nearby_atoms_eV": 2.56}, "structure": {"origin_choice": 2, "cell": {"a": 5.271, "b": 10.495, "c": 5.398}, "sites": [["Sr", "2a", 0.25, 0.25, 0.1447], ["V", "2b", 0.25, 0.75, 0.4091], ["V", "4e", 0.25, 0.0166, 0.6221], ["O", "2b", 0.25, 0.75, 0.108], ["O", "4e", 0.25, 0.0489, 0.9146], ["O", "8g", 0.0132, 0.6205, 0.5382]], "relaxed_in": "r²SCAN+U (U = 1 eV on V)", "starting_structure": "a measured one from the Crystallography Open Database"}, "ground_state": {"method": "r²SCAN+U", "program": "dft", "energy_above_hull_meV_per_atom": 10, "magnetic_order": "antiferromagnetic"}, "notes_on_the_results": {"notes": ["The cheapest pair is Sr–V2 (3.74 Å), whose exchange takes 2.56 eV.", "The exchanged V ends 0.8 Å and the exchanged Sr ends 1.1 Å from the site that it was given, so the energy is that of what the swap turns into, and not of a plain pair of antisites. The distances that shorten by 0.4 Å or more, to under 3.6 Å, are 1 O–V from 2.45 to 1.63 Å, 1 O–V from 2.45 to 1.86 Å, 2 O–V from 2.59 to 2.03 Å, 1 V–V from 3.56 to 2.98 Å, 2 O–Sr from 3.70 to 2.72 Å, 2 V–V from 4.04 to 3.46 Å and 6 more, which may include new bonds. Besides, 1 V, 1 Sr and 1 O move by 0.8 to 1.6 Å.", "The exchanged atoms' moments: V +1.1 μB, against +0.7 on its own site. Each is counted in a sphere whose size follows the atom's shortest bond, so part of a change can come from that. It has a net moment of 1.93 μB. The crystal's gap in r²SCAN+U is 2.18 eV, and the swap leaves 3.0 electrons in it, about 0.5 eV above the valence band, and 1.0 empty states in it, about 0.8 eV above the valence band. Further empty levels lie down to about 0.2 eV under the conduction band.", "With a U, electrons can settle in several states. Those beside the swap weren't fully searched, and no start moved an electron between atoms, so a lower state may have been missed. This cell has ended with little or no gap above its highest filled level, which makes that likelier.", "A learned potential (PET-OMat) finds the crystal itself ready to distort, which may be its own error, so DFT started from the undistorted crystal. Other minima weren't looked for, and one may be lower. Also relaxed: Sr–V1 (3.99 Å), 0.10 eV higher; Sr–V2 (4.04 Å), 1.09 eV higher; Sr–V2 (3.56 Å), 1.17 eV higher; Sr–V1 (3.57 Å), 1.90 eV higher."]}, "run_times": {"this_property": ["The learned potential PET-OMat, relaxations of a supercell with an antisite pair (88 atoms, 5 defect positions): 2.0 min on 16 vCPUs (Intel Xeon).", "r²SCAN+U relaxation in a fixed cell, 10 runs (88 atoms, 4 k-points, spin-polarised): from 67 s (5 steps) to 7.0 min (16 steps) on 16 vCPUs (AMD EPYC), summing to 36 min.", "r²SCAN+U single point, 10 runs (spin-polarised): from 21 s (22 atoms, 108 k-points) to 2.5 min (88 atoms, 3×3×3 k-mesh) on 16 vCPUs (AMD EPYC), summing to 12 min.", "r²SCAN+U single point (22 atoms, 16 k-points, spin-polarised): 27 s on 4 vCPUs (AMD EPYC).", "Together these used 13 vCPU-hours.", "Its runs, timed or not, include those on the perfect crystal."]}}